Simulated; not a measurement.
{"formula": "KCaZnF6", "space_group": "Imma", "property": "band gap", "method": {"name": "HSE06, without phonons or spin–orbit coupling", "program": "dft", "known_error": "We have no test on such magnets, and in our tests on 44 magnetic insulators of 3d metals HSE06 missed the measured gap by 0.7 eV on average."}, "notes": ["Coordinates of k are in the reciprocal axes of the conventional cell.", "The remaining notes are on the crystal's structure and ground state.", "r²SCAN can choose the wrong magnetic order, or give one to a crystal that really has none."], "structure": {"cell": {"a": 7.275, "b": 7.465, "c": 9.665}, "sites": [["K", "4e", 0, 0.25, 0.6542], ["Ca", "4c", 0.25, 0.25, 0.25], ["Zn", "4a", 0, 0, 0], ["F", "4e", 0, 0.25, 0.0861], ["F", "4e", 0, 0.25, 0.3792], ["F", "16j", 0.1816, 0.0401, 0.8666]], "relaxed_in": "r²SCAN", "starting_structure": "a calculated one from the Alexandria database"}, "values": {"band_gap_eV": 1.99, "gap_type": "indirect", "valence_top_at": "Γ", "conduction_bottom_at": "zone-boundary point k = (0, 0.5, 0.5)", "least_direct_gap_eV": 2.03, "least_direct_gap_at": "zone-boundary point k = (0.5, 0, 0.5)", "sizes_of_the_largest_moments_within_atomic_spheres_μB": {"Zn": 0.3, "F": 0.17}}, "ground_state": {"method": "r²SCAN", "program": "dft", "energy_above_hull_meV_per_atom": 43, "band_gap_eV": 0.6, "magnetic_order": "antiferromagnetic"}, "run_times": {"this_property": ["HSE06 single point with band energies (18 atoms, 3×3×3 k-mesh, bands at 6 k-points, spin-polarised): 43 s on 16 vCPUs (Intel Xeon)."]}}